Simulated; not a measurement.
{"formula": "Sr2SnS4", "space_group": "Ama2", "property": "point defect", "of": {"defect": "F on S's site", "site": ["S", "4b", 0.25, 0.0701, 0.8145]}, "method": {"name": "r²SCAN+rVV10 supercell at one k-point, searched from several starting structures in PBEsol, corrected for its size, and set against HSE06's band edges", "program": "VASP 6.6.1, with our DFT code for the band edges and the permittivity, and pydefect 0.10.1 for the correction"}, "notes": ["Charges from +1 to −1 were calculated, in a supercell of 56 atoms whose images lie 12.3 Å apart. There, at one mean-value k-point, away from Γ, VASP relaxed 13 defect structures with PBEsol, and then, with r²SCAN+rVV10, the best at each charge that the defect held. A relaxation stops, often at its first step in the second functional, once it is predicted to gain under 4 meV more in the first or 8 meV in the second, and that gain is counted. One that runs out of steps may have up to 50 meV left. The size correction (after Kumagai and Oba) uses a static permittivity of 10.5 to 11.2 by axis. Of three sites it is on the one that is lowest at a charge of +1, by 0.27 and 0.58 eV in PBEsol. Its other charges were started only there, and on another site its levels may differ.", "The remaining notes are on the crystal's structure and ground state.", "The gap in r²SCAN+rVV10 is typically 20 to 30% too narrow, by our tests."], "caution": "Some of these results are doubtful; see the notes after them.", "values": {"host_band_gap_eV": 3.61, "stable_charges": [1, -1], "transition_levels": [{"charges": "+1/-1", "above_valence_band_eV": 2.19, "below_conduction_band_eV": 1.42}], "formation_energy_with_fermi_level_at_valence_band_top_eV": {"+1": -0.78, "0": 1.61, "-1": 3.6}, "formation_energy_with_fermi_level_in_mid_gap_eV": 1.03, "growth_for_these_energies": {"favours_the_defect": "most", "chemical_potentials_from_elements_at_0_K_eV": {"F": -4.37, "S": -0.65}, "in_equilibrium_with": ["the phases into which the crystal would decompose, in its place", "solid SrS from the Materials Project", "solid SrSnS₃ from the Materials Project", "solid SrSnS₂ (structure by analogy)", "solid Sr₂SnS₃F₂ from the Materials Project"]}, "capture_of_a_carrier": {"charge_before": -1, "captures": "hole", "zero_phonon_line_eV": 1.99, "relaxation_energy_eV": 0.83, "mean_phonon_energy_meV": 25, "huang_rhys_factor": 33.1, "classical_barrier_to_nonradiative_capture_eV": 0.4, "emission_peak_if_radiative_eV": 1.15, "emission_width_at_300_K_eV": 0.51}}, "structure": {"cell": {"a": 9.981, "b": 10.312, "c": 7.269}, "sites": [["Sr", "4a", 0, 0, 0], ["Sr", "4b", 0.25, 0.1912, 0.4607], ["Sn", "4b", 0.25, 0.2773, 0.9725], ["S", "4b", 0.25, 0.0701, 0.8145], ["S", "4b", 0.25, 0.4396, 0.7378], ["S", "8c", 0.0546, 0.2742, 0.1646]], "relaxed_in": "r²SCAN+rVV10", "starting_structure": "a measured one from the Crystallography Open Database"}, "ground_state": {"method": "r²SCAN+rVV10", "program": "our DFT code", "energy_above_hull_meV_per_atom": 20, "magnetic_order": "none"}, "notes_on_the_results": {"notes": ["Aligned by the mean electrostatic potential, HSE06's valence-band top lies 0.39 eV below r²SCAN+rVV10's, and its conduction-band bottom 0.17 eV above r²SCAN+rVV10's, whose gap is 3.05 eV with the supercell's settings. These values leave out spin–orbit coupling, which narrows the ground state's gap by 0.02 eV. Unless it is said below, a deep level stays put while those edges move, so its depth changes by that edge's shift.", "The level (+1/−1) takes more than one electron at once (negative U), and there the charge 0 lies 0.20 eV higher.", "At a charge of +1, it has 1 Sn at 2.16 Å and 3 Sr at 2.62 to 2.91 Å, where S had 1 Sn at 2.43 Å and 3 Sr at 2.86 to 2.93 Å, and lies 0.6 Å off the site. At a charge of −1, it has 3 Sr at 2.51 to 2.60 Å, where S had 1 Sn at 2.43 Å and 3 Sr at 2.86 to 2.93 Å (of which 1 Sn is now 3.20 Å away), and lies 0.9 Å off the site.", "These energies put the crystal 20 meV per atom above its competing phases of other formulas, which is within the functional's error, so it is taken as level with them, which narrows the chemical potentials' range or fixes them.", "At a charge of −1 the defect can capture a hole from the valence-band top, which frees 1.99 eV. The atoms then move, by 5.2 amu^½ Å in mass-weighted distance, and give 0.83 eV to phonons, so the emission peaks at 1.15 eV. Of that relaxation, 0.18 eV is the correction for the cell's size, mostly for the ions' polarisation beyond it. The motion and its forces are only those within the cell. By the forces that set off that motion, the phonons' mean energy is 25 meV, and so the Huang–Rhys factor is 33. That makes the band 0.34 eV wide at half its height in the cold, and 0.51 eV at 300 K. The two states' parabolas cross 0.40 eV up, which is the classical barrier to capture without light. Any error in HSE06's gap passes into these energies. This capture is at the level (0/−1), 1.99 eV above the valence-band top and 1.62 eV below the conduction-band bottom. That isn't among the levels above, since the state at a charge of 0 misses being stable by 0.20 eV where it comes nearest. In that state, with one unpaired electron and 41% of the atoms' spin on one Sn, it has 3 Sr at 2.47 to 2.59 Å and 1 Sn at 2.98 Å, where S had 1 Sn at 2.43 Å and 3 Sr at 2.86 to 2.93 Å, and lies 0.4 Å off the site. Stiff modes rule the phonons' mean energy, so the Huang–Rhys factor is a lower bound. The hole is taken from its band's edge, though by this method it first traps itself in this crystal, by 0.26 eV, which would lower the zero-phonon line by as much. In our tests in GaN, this method's emission peaks were 0.15 to 0.9 eV too low.", "F₂ is taken as no richer than at 1000 K and 1 bar, and all else is at 0 K. With the Fermi level less than 0.78 eV above the valence-band top, or less than 0.01 eV below the conduction-band bottom, its energy is below zero, so it would form until it had pushed the Fermi level back.", "Only the nearest neighbours are listed, so longer bonds may be left out. HSE06 often makes so wide a gap too narrow, by a few tenths of an eV or, in the widest, by over 2 eV, so levels may lie further from one edge or both than is given, and one just inside the true gap may be missed. The edges' error also passes into the formation energies of charged states, and of those with a shallow or localised carrier."], "on_the_method": {"known_error": "Twenty donors' levels were 0.15 eV from measured ones on average, but the seven deeper than 0.1 eV were 0.4 off and the worst 1.4; formation energies were 0.5 eV off for Schottky and Frenkel pairs, nearly all in halides, and a like calculation of neutral oxygen vacancies was 0.8 eV off."}}, "run_times": {"this_property": ["Our DFT code, r²SCAN single point, 2 runs (14 atoms): 14 s (32 k-points) and 26 s (108 k-points) on 4 vCPUs (AMD EPYC).", "Our DFT code, r²SCAN single point with band energies (14 atoms, 32 k-points, bands at 55 k-points): 16 s on 16 vCPUs (AMD EPYC).", "Our DFT code, r²SCAN single point with band energies (14 atoms, 32 k-points, bands at 15 k-points): 21 s on 4 vCPUs (AMD EPYC).", "Our DFT code, HSE06 single point with band energies (14 atoms, 18 k-points, bands at 2 k-points): 54 s on 16 vCPUs (AMD EPYC).", "Our DFT code, r²SCAN single point with band energies (14 atoms, 63 k-points, bands at 4 k-points): 15 s on 4 vCPUs (AMD EPYC).", "Our DFT code, r²SCAN DFPT Γ-point phonons, permittivity and Born charges with their ground state (14 atoms, 32 k-points, further k-points of its own for the field's response): 35 s on 16 vCPUs (AMD EPYC).", "pydefect, finite-size charge corrections, 13 runs: 2 to 3 s each on 4 vCPUs (AMD EPYC), summing to 28 s.", "Its runs, timed or not, include those on the perfect crystal, and any on an element, but not those behind its hull of competing phases."]}}